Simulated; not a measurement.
{"formula": "Pd2AgTl", "space_group": "P4/mmm", "property": "optical response and colour of a metal", "method": {"name": "r²SCAN", "program": "dft", "known_error": "In our tests on 21 metals, its reflectance near 633 nm missed the measured one by 4 percentage points in the median, but by 19 to 28 in copper, TiN and AuAl₂, and in an earlier test by 38 in VN."}, "notes": ["The spectrum is that of independent particles, without local fields or spin–orbit coupling. The free electrons' damping isn't calculated, but taken as 0.1 eV. The transitions between bands are smeared by 0.1 eV, and their lifetimes, which would smooth peaks and dips, are left out.", "A reflectance is a flat surface's at normal incidence, and the colour is that of its mirror reflection in daylight. They and ε are means over polarisations. The film is free-standing and has that mean ε, and the sunlight is AM1.5G. The sphere is far smaller than the wavelength, and a value for a range is a mean over photon energy.", "r²SCAN puts the filled d bands of Ag too high, so any transitions from them begin too low, in a true metal by some tenths of an eV.", "The lowest plasmon is taken as the first energy at which ε₁ rises through zero with an ε₂ under 2, or under 5 if that zero is sharp."], "structure": {"cell": {"a": 4.235, "c": 3.841}, "sites": [["Pd", "2e", 0, 0.5, 0.5], ["Ag", "1a", 0, 0, 0], ["Tl", "1c", 0.5, 0.5, 0]], "relaxed_in": "r²SCAN", "starting_structure": "a calculated one from the Open Quantum Materials Database"}, "values": {"unscreened_plasma_energy_of_free_electrons_eV": 3.95, "least_unscreened_plasma_energy_over_polarisations_eV": 3.51, "polarisation_of_plasmon_and_onset": "along c", "lowest_plasmon_eV": null, "interband_onset_eV": null, "reflectance_percent": {"450 nm": 56, "550 nm": 64, "633 nm": 63, "650 nm": 63}, "permittivity_at_633_nm": {"ε1": -7.7, "ε2": 20}, "interband_ε2": {"0.5 eV": 70, "0.75 eV": 111, "1 eV": 57, "1.25 eV": 32, "1.5 eV": 21, "2 eV": 20, "3 eV": 9.1, "5 eV": 5.5}, "plasmonic_quality_−ε1/ε2_at_633_nm": 0.38, "colour_CIELAB": {"L*": 83, "a*": -2, "b*": 6, "C*": 7}, "sunlight_absorbed_by_an_opaque_piece_percent": 34, "daylight_through_a_10_nm_film_percent": 25, "width_of_hyperbolic_range_eV": 0.0, "absorption_of_a_small_sphere_in_water_um2_per_um3": {"400 to 700 nm": 20, "700 to 1350 nm": 4.2}, "mean_interband_ε2_from_800_to_2500_nm": 60}, "ground_state": {"method": "r²SCAN", "program": "dft", "energy_above_hull_meV_per_atom": 0, "magnetic_order": "none"}, "notes_on_the_results": {"notes": ["The free electrons' plasma energy is 3.95 eV (3.5 across c and 4.7 along c). The plasmon is given for light polarised along c, where the crystal conducts best. That polarisation's ε₁ first rises through zero at 0.45 eV, but with an ε₂ of 105 that is too damped to count as a plasmon. That polarisation has no plasmon up to 24 eV.", "Up to 8 eV, the mean ε₂ of the transitions between bands has a local peak of 113 at 0.8 eV. For light polarised along c, the ε₂ of the transitions between bands is already over 1 at 0.3 eV, the lowest energy that is looked at, so no onset is given.", "At 633 nm, depending on the polarisation, it reflects 61% across c and 68% along c, a contrast of 7 points.", "The absorption of a small sphere of it in water has no strong, clear peak between 0.5 and 5 eV, but rises to 81 μm² per μm³ by 5 eV. The sphere's plasmon needs ε₁ near −3.5 and a small ε₂.", "From 7.89 eV to 8 eV, the highest that is looked at, ε₁ is negative for one polarisation and positive for another, and that is the widest of several such stretches. But to count as hyperbolic it has to be larger in size than ε₂ in both, and no such range is 0.05 eV wide. Within that stretch it comes nearest at 7.94 eV, where ε is 0.05 + 2.9i across c and −0.05 + 2.7i along c."]}, "run_times": {"this_property": ["r²SCAN single point with independent-particle optics (4 atoms, 800 k-points, 200-point k-mesh for the optics, 67 bands, k·p interpolation between the k-points): 25 s on 4 vCPUs (Intel Xeon)."]}}